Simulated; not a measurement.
{"film": "Ni2Si", "face": "δ-Ni₂Si(100)", "precursor": "NiCp(NO)", "co_reactants": ["Si2Cl6", "H2"], "abbreviations": {"CpH": "cyclopentadiene, C5H6", "Cp": "cyclopentadienyl, C5H5"}, "about": "A calculated cycle of thermal atomic layer deposition (ALD), in growth on one face of the film itself, so it says nothing of nucleation on another material. Its values are calculated, and use a measurement only where they say so. The precursor and the process may never have been tried, and volatility wasn't calculated. * marks an adsorbed species, (g) a gas and (s) a solid. Formulas show which atoms are joined, and no multiple bonds.", "caveat": "In rev-vdW-DF2's tests of this slab with Cl, CO and an adatom, a finer k-mesh than the energies' moved an energy of adsorption by up to 0.007 eV (0.5%), a wider cell (where the site was the same) by 0.009 eV (0.7%), and more held layers by 0.07 eV (5.0%), where the percentages are of those energies' mean size. The film is taken to be this form of the crystal, though it may grow in another, or be amorphous.", "series": ["Thermal ALD on δ-Ni₂Si(100) with Si2Cl6 and then H2, in which the metal's precursor changes", "Thermal ALD on δ-Ni₂Si(100) from NiCp(NO), in which the co-reactant changes", "Thermal ALD from NiCp(NO) and Si2Cl6 and then H2, in which the film or its face changes"], "conditions": "NiCp(NO) at 10 Pa for 2 s, then Si2Cl6 at 100 Pa for 10 s, then H2 at 100 Pa for 10 s, each followed by 5 s in vacuum.", "method": {"slab": "The slab was cut from the crystal at rev-vdW-DF2's lattice (a = 5.016, b = 3.715, c = 7.040 Å), and is 6.9 Å thick, with its lowest 44% of atoms held and Ni outermost. In rev-vdW-DF2 it had the lowest surface energy, by only 1 to 3%, of 57 endings of 9 low-index faces that aren't polar, each in its smallest cell, at chemical potentials midway between those of the film's equilibria with its two neighbouring solids.", "dft": "Plane-wave PAW DFT in our DFT code. Each adsorbed fragment and each step was calculated alone on a slab about 11 to 14 Å wide. Learned potentials proposed poses and paths, and rev-vdW-DF2 gave the structures and the adsorbates' harmonic vibrations. r²SCAN+rVV10, optB88-vdW and RPBE are single points on those. optB88-vdW is close kin to rev-vdW-DF2, so their agreement shows little. RPBE has no dispersion, and can leave a molecule unbound on those structures, which acts as a false barrier to its landing, so its kinetics means little for bulky precursors.", "network": "The steps were listed by rule: the loss of each ligand, the scissions of small fragments, chosen transfers of H and of ligands, and the ways to volatile products. A step outside that list may be faster. A metal complex or silane that any of our cycles doses is taken only in the pose in which it lands, even where a step makes it on the face. Some have a form that is lower by 0.2 to about 2 eV, so such a step can be far too slow. A larger ligand breaks down only by the one or two routes that a rough search with the learned potential PET-MAD found easiest, and takes H in one order. That choice matters: for one Ru precursor, adding other cycles' carbon fragments cut the growth 7 to 600 times, and the precursor's own deposition thousands of times.", "rates": "Harmonic transition-state theory, on the adsorbates' own modes less a saddle's lowest, with those under 50 cm⁻¹ raised to that, and ideal gases with their full entropy. There's no tunnelling, and equivalent paths count once. Diffusion and a molecule's landing in its adsorbed state are assumed to have no barrier. An atom joins or leaves a solid, with no barrier, as a bare adatom. On a flat face a lone one usually lies well above the solid, so the last ligand may leave more easily at a real step or island. A metal atom can also do so with one of the face's O, as at a kink, and in a further run with one halogen. Either can give etching, which may or may not be real. Where DFT's layers of a compound film's own elements, or of Al or Zn, gather into islands, atoms also pass straight between those and the solids, which can speed etching as well as growth, though a step's values are a lone adatom's. Other atoms first have to leave theirs.", "simulation": "Our own mean-field rate equations, with 15 sites a nm² and nothing fitted to measurements, ran from the clean face for up to 100 cycles. Residues can go on building up for thousands, so even a growth that isn't marked as still changing may later fall, or stop. By-products never return, one with a metal, Si or B but no C or H leaves no faster than its vapour pressure in that functional allows (where it isn't also a reactant, and the calculated solids and 100 Pa of O2 can make it up; RPBE's is often many powers of ten above the others', and can give false etching), and the face keeps its structure. In a cycle, residues stay on top and block the face, and a solid that their chemical potentials favour is only noted. The precursor was also run by itself, on the steps that all its cycles on this face share, and once more with its metal's carbides, nitrides, oxides and phosphides free to grow and one atomic layer of the film within reach. Any carbon of its own can also become graphite, with no barrier, in a third such run, and in no other. In those three its own O, and its N except on a nitride, are crowded as its other fragments are. No other solid has a surface of its own, so the model can miss the growth of an oxide that ends a real window. The cycles ended sooner only where they repeated exactly, or were very slow to integrate. Any others are marked as still changing if their deposit varied by over 5% plus 0.005 atoms a nm² in the last 30, unless they swing. A swing's mean can depend on the time steps. The metal and each calculated compound of the film's two elements can grow, with no barrier to nucleation or to mixing, though a bare metal atom reaches a compound only through its pure solid, and one atomic layer of the earlier film can react in each cycle, or in the whole of a reactant's run by itself. Many windows rest on that depth. Si or B that nothing takes up stays adsorbed, so its dose limits itself by assumption. Bare foreign adatoms that are under 1e-20 a site name no solid, unless the face also holds islands of them, or bare carbon chains.", "crowding": "A fragment's binding weakens as in DFT's layers of it, or of one with the same two or more atoms other than H, and steeply beyond the densest, which a small cell can make too sharp for a large ligand. Any other, and NH3, is raised by the layer's spreading pressure times its van der Waals footprint, and if it's volatile by at most its binding. Any attraction in DFT's layers is left out, unless single atoms gather into islands. A gas with a calculated vapour pressure counts as volatile above 1e-4 Pa, a sharp switch that can itself start or stop the growth. Only this cycle's own layers lend their curves, so another cycle on this face may crowd the same fragment differently. A molecule that may lie on top of the layer takes almost no room, so one that evaporates slowly can pile up past a layer. A metal complex's saddle is raised as its reactants are, and any other by the mean of its two sides. There are no hydrogen bonds between unlike species, so NH3 and H2O are hindered too much. In 5678 of our rev-vdW-DF2 calculations of a fragment or a saddle in a layer of another, made after this rule was chosen, the mean rise was 0.52 eV, and 0.80 eV by this rule, whose mean error was 0.50 eV (77% of the rises' mean size). 40% of those layers were of O, CO, Cl or F, and 75% on pure metals. A full layer can jam, since a step's products need their whole size in it, which can give a false lack of growth. Growth can be very sensitive to those sizes: making one residue 7% smaller cut one cycle's a hundredfold, and giving fragments that differ only in H their own sizes, in place of one, moved some onsets by over 200 K, in several functionals alike. The model also assumes that H crowds only H, that bare metal atoms crowd only each other, that a co-reactant's own O, N, halogen, Si, B, Al or Zn species crowd only each other (but for O beside a halide or oxide precursor), and that all the rest crowd each other. In DFT's layers those groups do crowd each other. The assumption stands in for a real layer's defects and for reactions on top of it, so the groups' amounts can add up to more than a real face holds. One further run has a single group. Where a layer was calculated in two cells, and its lone fragment binds more strongly in the wider one than in the narrower, that gain counts as part of the crowding here, also for the fragments that take its curve, and so isn't in the printed steps."}, "checks_against_measurements": ["This model missed our pass mark against published processes (70% of each outcome right, and temperatures within 50 K, better than guessing their median and 75% in order). So did an earlier version, whose cases guided its changes. It ran at its own doses, on flat faces, and is fitted to no case, but wasn't built blind to any. Growth counted, self-limited or not, at any temperature that the paper tried, unless one foreign solid stayed favoured. The figures are rev-vdW-DF2's. Its new cases are too few for a pass. Of 6 processes that grew the metal, it grew it in 3, but all of those are just old cases with one more dose. In 6 that grew an oxide or a nitride, it grew no metal, but nothing else either. For 7 precursors, its temperatures of decomposition were a mean 219 K from the published ones (42% of the absolute temperature; +162 K with its sign), or 120 K (23%; +40 K) if their carbon can become graphite, against 85 K for guessing their median. Many of the published ones are only upper bounds, and one is disputed. On the old cases, which are no test of the changes, it grew the metal in 19 of the 24 that did (RPBE in 4, and rev-vdW-DF2 in 2 if every adsorbate crowds every other), and wrongly in 3 of the 11 that didn't. It was off by 78 K (16%; +58 K) in 18 lowest reported temperatures of growth, against 47 K for guessing, and by 267 K (50%; +255 K) in 8 of decomposition, or 126 K (24%; +37 K) with graphite, against 86 K. Temperatures outside 50 to 650 °C count as those ends, and without graphite 9 of the 15 precursors didn't decompose below 650 °C. Most of the processes that grew the metal burn the ligands of Ru, Rh or Ir, and none confirms the model's growth from a chloride, or of a silicide or an aluminide.", "Against the tabulated enthalpies of 26 whole reactions of 12 precursors (halides, carbonyls and RuO₄), for each molecule of precursor, the mean absolute error was 1.57 eV (47% of the mean size) in rev-vdW-DF2, 1.59 (47%) in r²SCAN+rVV10, 1.94 (57%) in optB88-vdW and 1.76 (52%) in RPBE. Every one was too far uphill in every method, so the methods' spread doesn't show this error. VASP repeated three of them in all but RPBE, and was a further 0.05 to 0.36 eV uphill (2% to 13% of the error). In rev-vdW-DF2, 93 differences between them of over 0.3 eV (5.1 on average) were 15% off, and 95% had the right sign. So rev-vdW-DF2 missed our pass mark (0.5 eV and 15%). For 3 that burn two precursors' ligands, the mean absolute error was 5.53 eV (8.9% of the mean size) in rev-vdW-DF2, 4.46 (7.1%) in r²SCAN+rVV10, 5.67 (9.1%) in optB88-vdW and 4.88 (7.8%) in RPBE. So rev-vdW-DF2 missed our pass mark (the same).", "Against 15 barriers of small molecules on Ru, Rh, Ir and NiAl, derived from measurements (three are those of functionals that match molecular beams, one of them RPBE), the mean absolute error was 0.41 eV (46% of the mean size) in rev-vdW-DF2, 0.50 (55%) in r²SCAN+rVV10, 0.35 (39%) in optB88-vdW and 0.16 (18%) in RPBE. On average rev-vdW-DF2 put the 7 from the gas 0.56 eV (77%) too low, the 5 splittings on the surface 0.29 eV (31%) too low and the 3 recombinations 0.28 eV (22%) too high. In rev-vdW-DF2, 29 differences between them of over 0.2 eV (0.87 on average) were 58% off, and 86% had the right sign. So rev-vdW-DF2 missed our pass mark (0.2 eV and 25%, with differences under 50% off and 85% right in sign). RPBE met it. Trends between faces are barely tested. No measured case had a halogen, a precursor or a large ligand, or was on Mo or a silicide.", "Against 9 binding energies of H, O and small molecules on Ru, Rh and Ir, derived from measurements, the mean absolute error was 0.33 eV (29% of the mean size) in rev-vdW-DF2, 0.49 (43%) in r²SCAN+rVV10, 0.33 (29%) in optB88-vdW and 0.29 (25%) in RPBE. In rev-vdW-DF2, all of them were too strong. RPBE's error is mostly that of NH₃ and two alkanes, which it binds too weakly or not at all. In rev-vdW-DF2, 7 differences between them of over 0.2 eV (0.61 on average) were 25% off, and 100% had the right sign. So rev-vdW-DF2 missed our pass mark (0.2 eV and 25%, with differences under 50% off and 85% right in sign). Trends between faces are barely tested. No measured case had a halogen, a precursor or a large ligand, or was on Mo or a compound."], "this_network": {"fragments": 97, "steps": {"with a saddle": 137, "with no saddle on their lowest proposed path": 2, "with an estimated top": 1, "dropped, since a fragment of theirs falls apart by itself": 1}, "layers": 24}, "how_steps_are_given": "Each functional's list is the reaction energy and the barrier (electronic, in eV), and log10 of the rate constant per second at 200, 300 and 400 °C. All are for the bare face, and count from reactants that lie apart, so crowding changes them. A rate is the constant times each reactant's coverage, and a landing's is for one site at its dose's pressure. The bonds and the prefactor are rev-vdW-DF2's, and the prefactor goes with the electronic barrier at 300 °C. The lists of fastest steps rank only scissions, chosen transfers and desorption, and not additions or most other reverse steps, which may be faster.", "cycle": {"simulation": "rev-vdW-DF2's at 275 °C", "outcome": "self-limited growth", "its last cycle's balance for each Ni atom, to two figures, without traces but with side reactions, which an endless supply of gas can make huge": "NiCp(NO)(g) + 0.2 Si2Cl6(g) + 1.1 H2(g) → 0.025 Ni31Si12(s) + 0.1 Ni2Si(s) + 0.99 CpH(g) + NO(g) + 1.2 HCl(g)", "route": "One closed route along that cycle's net flows, for one unit of Ni31Si12. Others run beside it, so its net reaction needn't be the balance.", "net": {"reaction": "31 NiCp(NO)(g) + 6 Si2Cl6(g) + 67/2 H2(g) → Ni31Si12(s) + 31 CpH(g) + 31 NO(g) + 36 HCl(g)", "electronic energy, and free energy at 200, 300 and 400 °C with each gas at 1 bar, in eV": {"rev-vdW-DF2": [37.05, 14.22, 9.38, 4.68], "r²SCAN+rVV10": [32.81, 9.97, 5.14, 0.44], "optB88-vdW": [38.41, 15.57, 10.74, 6.04], "RPBE": [35.15, 12.31, 7.48, 2.78]}, "agreement": "The functionals agree on the sign at 300 °C, where they differ by up to 5.60 eV, or 68% of its mean size.", "by_other_methods": {"about": "Enthalpy at 298 K, partly from measurement. The gases and the solid's free atoms are in each method, in Gaussians, with rev-vdW-DF2's vibrations. The atoms condense by their elements' measured enthalpies of sublimation (CRC Handbook, 2000), and a compound forms from its elements in rev-vdW-DF2. It has no spin–orbit coupling, whose lowering of a heavy atom would put deposition further downhill. No rate or simulation uses it. Against the tabulated enthalpies of 12 reductions of gaseous halides and oxides by H₂, the mean absolute error was 0.46 eV (20% of the mean size) in ωB97M-V, 0.55 (23%) in ωB97M(2) and 0.35 (15%) in CCSD(T). So ωB97M-V missed our pass mark (0.5 eV and 15%). On the 26 reactions by which the slabs' methods were checked, the mean absolute error was 0.72 eV (21% of the mean size) in ωB97M-V, 0.85 (25%) in ωB97M(2) and 0.32 (9.4%) in CCSD(T). On the 3 that burn ligands, the mean absolute error was 1.68 eV (2.7% of the mean size) in ωB97M-V, 1.68 (2.7%) in ωB97M(2) and 0.32 (2.1%) in CCSD(T) (on the 1 that gave a value). No scored case had Rh or Ir. The double hybrid ωB97M(2) can break down on Ni and Co complexes: it gives 4.0 eV for Ni(CO)4 → Ni + 4 CO, over twice CCSD(T)'s 1.9. No scored case had Co.", "enthalpy_at_25_°C_eV": {"CCSD(T)": 29.09, "ωB97M-V": -12.28, "ωB97M(2)": 43.67}}}, "doses": [{"dose": "NiCp(NO)", "sum": "31 NiCp(NO)(g) → 31 Ni* + 62/3 CpH(g) + 31/3 cyclo[CCCHCHCH]* + 31 NO(g)", "steps": [{"step": "NiCp(NO)(g) → NiCp(NO)*", "times": "31", "rev-vdW-DF2": [-2.93, 0.0, 3.8, 3.8, 3.7], "r²SCAN+rVV10": [-3.27, 0.0, 3.8, 3.8, 3.7], "optB88-vdW": [-2.87, 0.0, 3.8, 3.8, 3.7], "RPBE": [-1.34, 0.0, 3.8, 3.8, 3.7]}, {"step": "NiCp(NO)* → Ni(cyclo[CCHCHCHCH])(NO)* + H*", "times": "31/3", "rev-vdW-DF2": [0.84, 1.07, 4.0, 5.7, 6.9], "r²SCAN+rVV10": [0.9, 1.05, 4.2, 5.9, 7.1], "optB88-vdW": [0.91, 1.21, 2.6, 4.5, 5.9], "RPBE": [0.86, 1.22, 2.5, 4.4, 5.8], "bonds_at_the_saddle": "C–H 1.90 Å", "log10_prefactor": 15.1}, {"step": "Ni(cyclo[CCHCHCHCH])(NO)* → Ni(NO)* + cyclo[CCHCHCHCH]*", "times": "31/3", "rev-vdW-DF2": [0.06, 0.6, 6.7, 7.8, 8.6], "r²SCAN+rVV10": [-0.05, 0.57, 7.1, 8.1, 8.8], "optB88-vdW": [0.09, 0.65, 6.2, 7.4, 8.2], "RPBE": [-0.16, 0.57, 7.0, 8.0, 8.8], "bonds_at_the_saddle": "Ni–C 2.66 Å", "log10_prefactor": 13.1}, {"step": "cyclo[CCHCHCHCH]* → cyclo[CCCHCHCH]* + H*", "times": "31/3", "rev-vdW-DF2": [0.2, 0.76, 6.9, 8.1, 8.9], "r²SCAN+rVV10": [0.19, 0.83, 6.1, 7.4, 8.3], "optB88-vdW": [0.21, 0.79, 6.6, 7.8, 8.7], "RPBE": [0.29, 0.81, 6.4, 7.7, 8.5], "bonds_at_the_saddle": "C–H 1.85 Å", "log10_prefactor": 14.8}, {"step": "NiCp(NO)* + H* → Ni(NO)* + CpH*", "times": "62/3", "note": "Its top is the highest of several saddles.", "rev-vdW-DF2": [-0.12, 0.57, 6.6, 7.6, 8.4], "r²SCAN+rVV10": [-0.08, 0.57, 6.6, 7.6, 8.4], "optB88-vdW": [-0.18, 0.62, 6.1, 7.3, 8.1], "RPBE": [-0.39, 0.61, 6.2, 7.4, 8.1], "bonds_at_the_saddle": "Ni–C 2.02 Å, C–H 1.46 Å", "log10_prefactor": 12.7}, {"step": "CpH* → CpH(g)", "times": "62/3", "rev-vdW-DF2": [2.15, 2.15, -4.3, -0.4, 2.2], "r²SCAN+rVV10": [2.41, 2.41, -7.1, -2.7, 0.3], "optB88-vdW": [2.06, 2.06, -3.3, 0.3, 2.9], "RPBE": [0.99, 0.99, 8.1, 9.8, 10.9], "log10_prefactor": 18.5}, {"step": "Ni(NO)* → Ni* + NO*", "times": "31", "rev-vdW-DF2": [0.09, 0.39, 7.7, 8.4, 8.9], "r²SCAN+rVV10": [0.12, 0.4, 7.7, 8.4, 8.9], "optB88-vdW": [0.09, 0.37, 8.0, 8.7, 9.1], "RPBE": [0.08, 0.5, 6.5, 7.4, 8.1], "bonds_at_the_saddle": "Ni–O 2.51 Å", "log10_prefactor": 11.9}, {"step": "NO* → NO(g)", "times": "31", "rev-vdW-DF2": [2.17, 2.17, -6.6, -2.7, 0.0], "r²SCAN+rVV10": [2.19, 2.19, -6.8, -2.9, -0.2], "optB88-vdW": [2.08, 2.08, -5.6, -1.9, 0.7], "RPBE": [1.77, 1.77, -2.3, 0.8, 3.0], "log10_prefactor": 16.4}]}, {"dose": "Si2Cl6", "sum": "31 Ni* + 6 Si2Cl6(g) → 12 Ni2Si(s) + 7 NiCl2* + 22 Cl*", "steps": [{"step": "Si2Cl6(g) → Si2Cl6*", "times": "6", "rev-vdW-DF2": [-1.1, 0.0, 4.7, 4.7, 4.6], "r²SCAN+rVV10": [-1.34, 0.0, 4.7, 4.7, 4.6], "optB88-vdW": [-1.19, 0.0, 4.7, 4.7, 4.6], "RPBE": [0.27, 0.27, -3.3, -2.6, -2.0]}, {"step": "Si2Cl6* → 2 SiCl3*", "times": "6", "note": "Its top isn't a converged saddle, but is held where a learned potential's was.", "rev-vdW-DF2": [-2.08, 0.31, 9.7, 10.3, 10.7], "r²SCAN+rVV10": [-2.19, 0.42, 8.5, 9.3, 9.8], "optB88-vdW": [-1.97, 0.37, 9.1, 9.8, 10.2], "RPBE": [-1.87, 0.57, 7.0, 8.0, 8.7], "log10_prefactor": 13.0}, {"step": "SiCl3* → SiCl2* + Cl*", "times": "12", "rev-vdW-DF2": [-0.22, 0.22, 10.3, 10.7, 10.9], "r²SCAN+rVV10": [-0.31, 0.11, 11.4, 11.6, 11.7], "optB88-vdW": [-0.08, 0.37, 8.7, 9.3, 9.8], "RPBE": [-0.03, 0.39, 8.4, 9.1, 9.6], "bonds_at_the_saddle": "Si–Cl 2.92 Å", "log10_prefactor": 12.6}, {"step": "SiCl2* → SiCl* + Cl*", "times": "12", "rev-vdW-DF2": [-0.13, 0.1, 11.6, 11.8, 11.9], "r²SCAN+rVV10": [-0.01, 0.17, 10.9, 11.2, 11.4], "optB88-vdW": [-0.16, 0.09, 11.8, 11.9, 12.0], "RPBE": [-0.35, 0.09, 11.7, 11.9, 12.0], "bonds_at_the_saddle": "Si–Cl 2.75 Å", "log10_prefactor": 12.7}, {"step": "SiCl* → Cl* + Si*", "times": "12", "rev-vdW-DF2": [-0.21, 0.32, 8.9, 9.5, 9.9], "r²SCAN+rVV10": [-0.26, 0.32, 9.0, 9.6, 10.0], "optB88-vdW": [-0.17, 0.35, 8.6, 9.2, 9.7], "RPBE": [0.03, 0.52, 6.8, 7.8, 8.4], "bonds_at_the_saddle": "Si–Cl 2.28 Å", "log10_prefactor": 12.3}, {"step": "Ni* + Cl* → NiCl*", "times": "7", "rev-vdW-DF2": [-0.12, 0.14, 11.2, 11.5, 11.7], "r²SCAN+rVV10": [-0.23, 0.12, 11.4, 11.7, 11.8], "optB88-vdW": [-0.05, 0.15, 11.1, 11.4, 11.6], "RPBE": [-0.07, 0.14, 11.2, 11.4, 11.6], "bonds_at_the_saddle": "Ni–Cl 3.02 Å", "log10_prefactor": 12.7}, {"step": "NiCl* + Cl* → NiCl2*", "times": "7", "rev-vdW-DF2": [0.18, 0.4, 8.7, 9.4, 9.9], "r²SCAN+rVV10": [0.25, 0.47, 7.9, 8.7, 9.4], "optB88-vdW": [0.13, 0.37, 9.0, 9.7, 10.1], "RPBE": [0.12, 0.34, 9.3, 9.9, 10.3], "bonds_at_the_saddle": "Ni–Cl 2.87 Å", "log10_prefactor": 12.9}, {"step": "Ni* → Ni(s)", "times": "24", "reaction_energy_eV": {"rev-vdW-DF2": -0.06, "r²SCAN+rVV10": -0.2, "optB88-vdW": -0.02, "RPBE": 0.08}}, {"step": "Ni(s) + Si* → NiSi(s)", "times": "12", "reaction_energy_eV": {"rev-vdW-DF2": -0.54, "r²SCAN+rVV10": -0.59, "optB88-vdW": -0.5, "RPBE": -0.42}}, {"step": "2 NiSi(s) → Ni2Si(s) + Si*", "times": "6", "reaction_energy_eV": {"rev-vdW-DF2": -0.07, "r²SCAN+rVV10": -0.05, "optB88-vdW": -0.05, "RPBE": -0.2}}, {"step": "3/2 Ni(s) + Si* → 1/2 Ni3Si2(s)", "times": "8", "reaction_energy_eV": {"rev-vdW-DF2": -0.82, "r²SCAN+rVV10": -0.9, "optB88-vdW": -0.74, "RPBE": -0.71}}, {"step": "2 Ni3Si2(s) → 3 Ni2Si(s) + Si*", "times": "2", "reaction_energy_eV": {"rev-vdW-DF2": -0.19, "r²SCAN+rVV10": -0.08, "optB88-vdW": -0.22, "RPBE": -0.27}}]}, {"dose": "H2", "sum": "12 Ni2Si(s) + 7 NiCl2* + 31/3 cyclo[CCCHCHCH]* + 67/2 H2(g) + 22 Cl* → Ni31Si12(s) + 31/3 CpH(g) + 36 HCl(g)", "steps": [{"step": "NiCl2* → NiCl* + Cl*", "times": "7", "rev-vdW-DF2": [-0.18, 0.22, 10.5, 10.9, 11.2], "r²SCAN+rVV10": [-0.25, 0.22, 10.4, 10.8, 11.1], "optB88-vdW": [-0.13, 0.24, 10.2, 10.7, 11.0], "RPBE": [-0.12, 0.22, 10.4, 10.8, 11.1], "bonds_at_the_saddle": "Ni–Cl 2.87 Å", "log10_prefactor": 12.8}, {"step": "H2(g) → H2*", "times": "67/2", "rev-vdW-DF2": [-0.58, 0.0, 5.8, 5.7, 5.7], "r²SCAN+rVV10": [-0.73, 0.0, 5.8, 5.7, 5.7], "optB88-vdW": [-0.52, 0.0, 5.8, 5.7, 5.7], "RPBE": [-0.37, 0.0, 5.8, 5.7, 5.7]}, {"step": "31/7 Ni2Si(s) → 2/7 Ni31Si12(s) + Si*", "times": "2.71", "reaction_energy_eV": {"rev-vdW-DF2": 0.79, "r²SCAN+rVV10": 0.94, "optB88-vdW": 0.69, "RPBE": 0.68}}, {"step": "NiCl* → Ni* + Cl*", "times": "7", "rev-vdW-DF2": [0.12, 0.25, 9.9, 10.3, 10.7], "r²SCAN+rVV10": [0.23, 0.35, 8.9, 9.5, 10.0], "optB88-vdW": [0.05, 0.2, 10.4, 10.8, 11.1], "RPBE": [0.07, 0.21, 10.3, 10.7, 11.0], "bonds_at_the_saddle": "Ni–Cl 3.02 Å", "log10_prefactor": 12.6}, {"step": "H2* → 2 H*", "times": "67/2", "rev-vdW-DF2": [0.04, 0.44, 9.3, 10.0, 10.5], "r²SCAN+rVV10": [0.05, 0.41, 9.6, 10.2, 10.7], "optB88-vdW": [0.09, 0.48, 8.9, 9.6, 10.2], "RPBE": [0.01, 0.48, 8.9, 9.7, 10.2], "bonds_at_the_saddle": "H–H 1.59 Å", "log10_prefactor": 13.9}, {"step": "cyclo[CCCHCHCH]* + H* → cyclo[CCHCHCHCH]*", "times": "31/3", "rev-vdW-DF2": [-0.2, 0.56, 7.6, 8.6, 9.4], "r²SCAN+rVV10": [-0.19, 0.64, 6.7, 7.9, 8.8], "optB88-vdW": [-0.21, 0.58, 7.4, 8.4, 9.2], "RPBE": [-0.29, 0.52, 8.0, 9.0, 9.7], "bonds_at_the_saddle": "C–H 1.85 Å", "log10_prefactor": 13.6}, {"step": "cyclo[CCHCHCHCH]* + H* → (Cp)*", "times": "31/3", "rev-vdW-DF2": [-0.65, 0.37, 9.1, 9.8, 10.3], "r²SCAN+rVV10": [-0.5, 0.36, 9.2, 9.9, 10.4], "optB88-vdW": [-0.74, 0.37, 9.2, 9.9, 10.4], "RPBE": [-0.62, 0.44, 8.4, 9.2, 9.8], "bonds_at_the_saddle": "C–H 1.82 Å", "log10_prefactor": 13.1}, {"step": "Cl* + H* → HCl*", "times": "36", "rev-vdW-DF2": [1.07, 1.12, 2.1, 4.2, 5.7], "r²SCAN+rVV10": [1.16, 1.21, 1.1, 3.4, 5.0], "optB88-vdW": [1.04, 1.11, 2.3, 4.4, 5.9], "RPBE": [0.94, 1.0, 3.4, 5.3, 6.7], "bonds_at_the_saddle": "Cl–H 1.34 Å", "log10_prefactor": 14.1}, {"step": "HCl* → HCl(g)", "times": "36", "rev-vdW-DF2": [0.49, 0.49, 9.5, 10.2, 10.7], "r²SCAN+rVV10": [0.6, 0.6, 8.3, 9.2, 9.9], "optB88-vdW": [0.49, 0.49, 9.5, 10.2, 10.7], "RPBE": [0.12, 0.12, 13.0, 13.1, 13.1], "log10_prefactor": 14.5}, {"step": "Ni* + (Cp)* → Ni(Cp)*", "times": "31/3", "rev-vdW-DF2": [-0.34, 0.25, 9.7, 10.2, 10.6], "r²SCAN+rVV10": [-0.47, 0.18, 10.5, 10.9, 11.1], "optB88-vdW": [-0.32, 0.26, 9.6, 10.1, 10.5], "RPBE": [-0.31, 0.23, 9.9, 10.4, 10.8], "bonds_at_the_saddle": "Ni–C 2.86 Å", "log10_prefactor": 12.5}, {"step": "Ni(Cp)* + H* → Ni* + CpH*", "times": "31/3", "note": "Its top is the highest of several saddles.", "rev-vdW-DF2": [-0.03, 0.63, 6.0, 7.1, 8.0], "r²SCAN+rVV10": [0.05, 0.62, 6.1, 7.2, 8.0], "optB88-vdW": [-0.11, 0.69, 5.4, 6.7, 7.5], "RPBE": [-0.15, 0.68, 5.5, 6.7, 7.6], "bonds_at_the_saddle": "Ni–C 2.01 Å, C–H 1.47 Å", "log10_prefactor": 12.7}, {"step": "CpH* → CpH(g)", "times": "31/3", "values": "as above"}, {"step": "Ni* → Ni(s)", "times": "7", "values": "as above"}, {"step": "Ni(s) + Si* → NiSi(s)", "times": "7", "values": "as above"}, {"step": "31/19 NiSi(s) → 1/19 Ni31Si12(s) + Si*", "times": "4.29", "reaction_energy_eV": {"rev-vdW-DF2": 0.09, "r²SCAN+rVV10": 0.13, "optB88-vdW": 0.09, "RPBE": -0.04}}]}]}, "competing_reactions": {"fastest_steps_of_each_reactant_and_ligand": {"NiCp(NO)*": [{"step": "NiCp(NO)* → Ni(Cp)* + NO*", "rev-vdW-DF2": [0.0, 0.61, 7.7, 8.8, 9.5], "r²SCAN+rVV10": [-0.01, 0.67, 7.0, 8.2, 9.1], "optB88-vdW": [0.02, 0.6, 7.7, 8.8, 9.6], "RPBE": [-0.16, 0.44, 9.4, 10.2, 10.8], "bonds_at_the_saddle": "Ni–N 3.31 Å", "log10_prefactor": 14.1}, {"step": "NiCp(NO)* + H* → Ni(NO)* + CpH*", "values": "as above"}, {"step": "NiCp(NO)* → Ni(cyclo[CCHCHCHCH])(NO)* + H*", "values": "as above"}, {"step": "NiCp(NO)* → NiCp(NO)(g)", "rev-vdW-DF2": [2.93, 2.93, -13.4, -8.0, -4.2], "r²SCAN+rVV10": [3.27, 3.27, -16.9, -10.9, -6.7], "optB88-vdW": [2.87, 2.87, -12.7, -7.4, -3.8], "RPBE": [1.34, 1.34, 3.6, 6.1, 7.7], "log10_prefactor": 17.8}], "Si2Cl6*": [{"step": "Si2Cl6* → 2 SiCl3*", "values": "as above"}, {"step": "Si2Cl6* → SiCl2SiCl3* + Cl*", "rev-vdW-DF2": [-1.62, 0.27, 9.5, 10.0, 10.3], "r²SCAN+rVV10": [-1.72, 0.32, 8.9, 9.5, 9.9], "optB88-vdW": [-1.48, 0.31, 9.1, 9.6, 10.0], "RPBE": [-1.23, 0.45, 7.6, 8.4, 9.0], "bonds_at_the_saddle": "Cl–Si 2.10 Å", "log10_prefactor": 12.3}, {"step": "Si2Cl6* → Si2Cl6(g)", "rev-vdW-DF2": [1.1, 1.1, 6.4, 8.3, 9.5], "r²SCAN+rVV10": [1.34, 1.34, 3.8, 6.1, 7.7], "optB88-vdW": [1.19, 1.19, 5.5, 7.5, 8.9], "RPBE": [-0.27, 0.0, 13.0, 13.1, 13.1], "log10_prefactor": 17.9}], "H2*": [{"step": "H2* → 2 H*", "values": "as above"}, {"step": "H2* → H2(g)", "rev-vdW-DF2": [0.58, 0.58, 9.0, 9.9, 10.6], "r²SCAN+rVV10": [0.73, 0.73, 7.4, 8.6, 9.5], "optB88-vdW": [0.52, 0.52, 9.7, 10.5, 11.1], "RPBE": [0.37, 0.37, 11.2, 11.7, 12.1], "log10_prefactor": 15.0}], "(Cp)*": [{"step": "(Cp)* → cyclo[CCHCHCHCH]* + H*", "rev-vdW-DF2": [0.65, 1.02, 2.5, 4.3, 5.6], "r²SCAN+rVV10": [0.5, 0.87, 4.2, 5.7, 6.7], "optB88-vdW": [0.74, 1.11, 1.6, 3.5, 4.9], "RPBE": [0.62, 1.07, 2.0, 3.9, 5.2], "bonds_at_the_saddle": "C–H 1.82 Å", "log10_prefactor": 13.3}, {"step": "(Cp)* → CHCHCHCHCH*", "rev-vdW-DF2": [0.86, 1.07, 1.0, 2.9, 4.3], "r²SCAN+rVV10": [0.86, 1.11, 0.6, 2.6, 4.0], "optB88-vdW": [0.87, 1.1, 0.7, 2.7, 4.1], "RPBE": [0.92, 1.13, 0.4, 2.4, 3.9], "bonds_at_the_saddle": "C–C 2.09 Å", "log10_prefactor": 12.4}], "NO*": [{"step": "NO* → N* + O*", "rev-vdW-DF2": [-1.4, 1.03, 1.5, 3.3, 4.6], "r²SCAN+rVV10": [-1.7, 0.96, 2.2, 3.9, 5.1], "optB88-vdW": [-1.48, 1.02, 1.5, 3.3, 4.6], "RPBE": [-0.91, 1.37, -2.2, 0.3, 2.0], "bonds_at_the_saddle": "N–O 1.53 Å", "log10_prefactor": 12.3}, {"step": "NO* → NO(g)", "values": "as above"}]}, "the_precursor_alone": {"about": "One dose and purge of the precursor on the clean face at 400 °C, in rev-vdW-DF2's simulation.", "gases_given_off_less_taken_up_per_nm2": {"NiCp(NO)(g)": -6.5, "NO(g)": 6.3, "H2(g)": 2.7, "CpH(g)": 2.2, "N2(g)": 0.1, "C2H2(g)": 0.0059}, "left_on_each_nm2": {"cyclo[CCCHCHCH]*": 3.5, "Ni*": 3.3, "cyclo[CH(Si)CHCHCHCH]*": 0.51, "CHCHC*": 0.23, "C2*": 0.22, "O*": 0.2}, "one_of_its_routes": "NiCp(NO)(g) → Ni* + 2/3 CpH(g) + 1/3 cyclo[CCCHCHCH]* + NO(g)", "steps": [{"step": "NiCp(NO)(g) → NiCp(NO)*", "values": "as above"}, {"step": "NiCp(NO)* → Ni(Cp)* + NO*", "times": "1/3", "values": "as above"}, {"step": "Ni(Cp)* → Ni(cyclo[CCHCHCHCH])* + H*", "times": "1/3", "rev-vdW-DF2": [0.58, 0.79, 6.1, 7.2, 8.1], "r²SCAN+rVV10": [0.54, 0.74, 6.5, 7.6, 8.4], "optB88-vdW": [0.72, 0.96, 4.2, 5.8, 6.8], "RPBE": [0.68, 0.96, 4.2, 5.7, 6.8], "bonds_at_the_saddle": "C–H 1.91 Å", "log10_prefactor": 14.2}, {"step": "Ni(cyclo[CCHCHCHCH])* → Ni* + cyclo[CCHCHCHCH]*", "times": "1/3", "rev-vdW-DF2": [0.41, 0.71, 4.7, 6.1, 7.0], "r²SCAN+rVV10": [0.43, 0.78, 4.0, 5.4, 6.5], "optB88-vdW": [0.34, 0.64, 5.4, 6.7, 7.5], "RPBE": [0.25, 0.64, 5.5, 6.7, 7.6], "bonds_at_the_saddle": "Ni–C 3.31 Å", "log10_prefactor": 12.3}, {"step": "cyclo[CCHCHCHCH]* → cyclo[CCCHCHCH]* + H*", "times": "1/3", "values": "as above"}, {"step": "NiCp(NO)* + H* → Ni(NO)* + CpH*", "times": "2/3", "values": "as above"}, {"step": "CpH* → CpH(g)", "times": "2/3", "values": "as above"}, {"step": "Ni(NO)* → Ni* + NO*", "times": "2/3", "values": "as above"}, {"step": "NO* → NO(g)", "values": "as above"}]}, "by_thermodynamics": {"about": "Each reactant's most favourable overall reaction by itself or with the film, whatever its rate, among the calculated solids and this network's gases, by rev-vdW-DF2's free energy at 300 °C.", "NiCp(NO)": {"reaction": "29/4 Ni2Si(s) + NiCp(NO)(g) → 1/2 Ni31Si12(s) + 1/4 Si3N4(s) + 1/2 SiO2(s) + 15/4 C(s) + 5/4 CH4(g)", "electronic energy, and free energy at 200, 300 and 400 °C with each gas at 1 bar, in eV": {"rev-vdW-DF2": [-7.29, -7.07, -7.02, -6.96], "r²SCAN+rVV10": [-7.96, -7.74, -7.69, -7.63], "optB88-vdW": [-7.83, -7.61, -7.56, -7.5], "RPBE": [-5.77, -5.54, -5.49, -5.44]}, "agreement": "The functionals agree on the sign at 300 °C, where they differ by up to 2.20 eV, or 32% of its mean size."}, "Si2Cl6": {"reaction": "1/2 Ni2Si(s) + Si2Cl6(g) → NiSi(s) + 3/2 SiCl4(g)", "electronic energy, and free energy at 200, 300 and 400 °C with each gas at 1 bar, in eV": {"rev-vdW-DF2": [-0.29, -0.54, -0.58, -0.63], "r²SCAN+rVV10": [-0.32, -0.58, -0.62, -0.66], "optB88-vdW": [-0.21, -0.47, -0.51, -0.55], "RPBE": [-0.27, -0.53, -0.57, -0.61]}, "agreement": "The functionals agree on the sign at 300 °C, where they differ by up to 0.11 eV, or 19% of its mean size."}, "H2": "none"}, "decomposition_in_the_gas": {"method": "Single points in Gaussian bases in our DFT code, on PBE0-D3(BJ) structures, for the single steps that a search with the learned potential OrbMol-v2 found likeliest. Saddles have transition-state theory's rates, and bonds that break without one a ceiling, from rejoining at every collision. The rates are for 10 Pa of the vapour in 100 Pa of N2, and are forward ones alone, so less is lost where the products rejoin. Surfaces, chains and routes of several steps aren't counted, and can be far faster. Against 5 measured rates of silanes' and aluminium alkyls' eliminations at high pressure, the rates were off by a mean factor of 18.1 in ωB97M-V, 19.8 in PBE0-D3(BJ) and 86.0 in r²SCAN-D4. As free-energy barriers, in ωB97M-V, 8 differences between them of over 0.2 eV (0.68 on average) were 29% off, and 100% had the right sign. So ωB97M-V missed our pass mark (tenfold, with differences under 50% off and 85% right in sign). No transition metal's rate was checked, nor the slowing at low pressure. These rates aren't in the simulation.", "NiCp(NO)": {"fastest_at_400_°C": "NiCp(NO) → NiCp + NO", "doubts": ["Some of these results are doubtful; see the notes after them."], "log10 of a ceiling on the calculated channels' forward rate per second at 200, 300 and 400 °C": {"ωB97M-V": [-5.5, -1.3, 1.3], "PBE0-D3(BJ)": [-10.2, -5.0, -1.4], "r²SCAN-D4": [-22.2, -14.8, -9.7], "ωB97M(2)": [-17.9, -11.3, -6.7], "CCSD(T)": [-17.3, -10.8, -6.3]}, "notes_on_the_results": {"doubts": ["ωB97M-V's energy of NiCp(NO) → NiCp + NO is 108 kJ/mol below CCSD(T)'s 351 (both electronic), so the main value is unsure."]}}, "Si2Cl6": {"fastest_at_400_°C": "Si2Cl6 → SiCl4 + SiCl2", "log10 of the calculated channels' forward rate per second at 200, 300 and 400 °C": {"ωB97M-V": [-7.2, -3.5, -1.0], "PBE0-D3(BJ)": [-7.7, -3.9, -1.3], "r²SCAN-D4": [-7.7, -4.0, -1.3], "ωB97M(2)": [-8.3, -4.4, -1.7], "CCSD(T)": [-8.8, -4.8, -2.1]}}, "H2": {"fastest_at_400_°C": "H2 → 2 H", "log10 of a ceiling on the calculated channels' forward rate per second at 200, 300 and 400 °C": {"ωB97M-V": [-39.8, -31.6, -25.8], "PBE0-D3(BJ)": [-38.0, -30.1, -24.5], "r²SCAN-D4": [-39.4, -31.3, -25.6], "ωB97M(2)": [-39.8, -31.6, -25.8], "CCSD(T)": [-40.2, -31.9, -26.1]}}}}, "simulated_growth": {"about": "Simulated every 25 °C. Growth is the metal's atoms a nm² in the last cycle, and counts from 0.15. It's unlimited, as in chemical vapour deposition, if it's over 30 or if a dose of the precursor by itself still deposits over a quarter as much after 200 to 1,900 s of it, on the shared steps, which lack any traps or routes that this cycle's add. That deposit may then still be changing, by tenfold or more. What one reactant deposits otherwise is named at about that share, and etching is a net loss of the metal. Such rates assume an endless supply of gas. Self-limited growth needn't be saturated, since the cycle may clear the residues that stop a reactant by itself. A window is where growth is self-limited, the metal's share of the deposit is within 9 at.% of the film's, the precursor doesn't go on depositing with its residues, and no foreign solid is named. One is named only if it's favoured at the end of every dose (in unlimited growth, of the precursor's), among the elements and the incomplete set of compounds, nearly all binary, that were calculated. The face also has to hold over one atom a nm² of each of its foreign elements, even if only in whole ligands, so a solid may be favoured within a window too. Of several, the one that gains most for each of its atoms is named, though another may be more stable. Where the cycles swing, and no solid passes that test in all of them, one that passes it in over half of them is named. Wherever growth passed those tests as self-limited, up to five cycles were also run with the precursor's dose 100 times as long, and likewise with that of any co-reactant with Al or Zn. The precursor's part of a deposit is its metal, and that co-reactant's is all the rest. Unless that part was then under 4.5 atoms a nm², or under 7.5 times the usual growth, whole runs followed with the dose 10 and 100 times as long, and one that swings gives its mean. A rise from one length to the next is steep if each usual dose's length adds over 0.15 atoms a nm², and over a quarter of the usual growth. Growth doesn't count as self-limited where that part passes 45 atoms a nm² (80 for the precursor on a metal, with a co-reactant of Si or B, or with one of Al or Zn where the precursor alone deposits under 0.15) with or after a steep rise, even if it then levels off. Where the hundredfold dose gave under 45, but over 13.5 and over 22.5 times the usual growth, a dose 1,000 times as long was run too, which counts only if its own rise is steep. All those runs start from the clean face, which a longer dose can poison sooner, so a rise can be missed. The amounts are given up to 400 °C, and not for the further runs. All four functionals put every checked deposition from a halide, a carbonyl or RuO4 too far uphill, by about half of its enthalpy's mean size, so a lack of growth, or etching, may be false even where they agree.", "doubt": "As the precursor lands, a ligand already lets go of much of its hold on the metal, so its binding includes that, and its first barriers aren't those of the whole molecule. Whether a search finds such a form is partly chance, and can make similar precursors' binding differ by over 2 eV. The precursor's carbon has no sink in the model's main runs, so any that stays shuts the face, and limits the growth by assumption. A lack of deposition by the precursor alone, or a window's upper end, is therefore no sign that it's stable. In the other limit, if its carbon can also become graphite with no barrier, which may be too easy, the precursor alone first goes on depositing at 475 °C in rev-vdW-DF2. Only bare C atoms and chains become graphite, so any other fragments can jam the face, and delay that by over 100 K. In rev-vdW-DF2 at 275 °C more of the metal goes into Ni31Si12 than into Ni2Si. It counts as the film because the whole deposit is within 9 at.% of its composition. At 125 °C in r²SCAN+rVV10; 375 °C in optB88-vdW the cycles don't settle, but swing, and their mean is given. Such swings need the model's uniform layer, and may not be real. In rev-vdW-DF2 at 200 to 225 °C a dose converts or removes nearly all of the main solid in the one layer within reach, so with a deeper reach it might go on. Whether rev-vdW-DF2 has a window rests on which adsorbates are assumed to crowd each other.", "rev-vdW-DF2": {"outcomes": {"50 to 75 °C": "no growth of Ni2Si, with solid SiO2 favoured", "100 to 125 °C": "self-limited growth, with solid SiO2 favoured", "150 to 175 °C": "self-limited growth", "200 to 225 °C": "self-limited growth; a dose converts or removes nearly all of the main solid within reach, so the amounts may depend on that assumed depth", "250 to 400 °C": "self-limited growth", "425 to 575 °C": "self-limited growth; a dose converts or removes nearly all of the main solid within reach, so the amounts may depend on that assumed depth", "600 to 650 °C": "self-limited growth"}, "°C": [100, 150, 200, 250, 300, 350, 400], "Ni in a cycle": [0.41, 1.8, 2.9, 5.3, 6.3, 6.7, 6.3], "Si in a cycle": [0.17, 0.91, 1.4, 2.2, 2.5, 2.5, 2.5], "Ni from the precursor alone, with no sink for its carbon": [0.015, 0.015, 0, 0, 0, 0, 0], "Ni from the precursor alone, if its residues can form solids, and its carbon graphite, with no barrier": [0.015, 0.015, 0, 0, 0, 0, 0.02], "still_changing_in_the_last_cycle": "50 to 75 °C", "earlier_cycles_that_did_grow_where_the_last_doesn't,_if_ten_or_more": {"75 °C": 56}, "where_the_layer_swings_from_cycle_to_cycle_so_that_the_last_ones'_mean_is_given": "425 to 500 °C", "C left in broken ligands by its first dose": [0.98, 4.1, 9.4, 19, 20, 22, 21], "at_75_°C_where_the_cycles_give_no_growth": {"left_on_each_nm2": {"Ni(NO)*": 3.2, "NiCl2*": 2.9, "Ni*": 2.0, "NiCl*": 1.1}, "most_limiting_step": "NO* → NO(g), in the dose and purge of NiCp(NO). Its barrier on the bare face is 2.17 eV. Made ten times faster both ways, it raises the growth a few cycles later from 0.1 to 0.27, the most of 6 tried that pile up no residue. Over the last 20 of 200 more cycles the mean growth is 0.24 with that haste, and 0.11 without."}}, "r²SCAN+rVV10": {"outcomes": {"50 °C": "self-limited growth, off the film's composition, with solid Si3N4 favoured", "75 to 100 °C": "self-limited growth, off the film's composition, with solid SiO2 favoured", "125 to 150 °C": "self-limited growth, with solid SiO2 favoured", "175 °C": "self-limited growth", "200 °C": "self-limited growth; a dose converts or removes nearly all of the main solid within reach, so the amounts may depend on that assumed depth", "225 to 425 °C": "self-limited growth", "450 to 550 °C": "self-limited growth; a dose converts or removes nearly all of the main solid within reach, so the amounts may depend on that assumed depth", "575 to 650 °C": "self-limited growth"}, "°C": [100, 150, 200, 250, 300, 350, 400], "Ni in a cycle": [0.33, 1.4, 3.5, 4.9, 5.5, 6.7, 7.3], "Si in a cycle": [0.025, 0.48, 1.8, 1.9, 2.2, 2.5, 2.5], "Ni from the precursor alone, with no sink for its carbon": [0.0093, 0.027, 0, 0, 0, 0, 0], "Ni from the precursor alone, if its residues can form solids, and its carbon graphite, with no barrier": [0.0093, 0.027, 0, 0, 0, 0, 0.0099], "where_the_layer_swings_from_cycle_to_cycle_so_that_the_last_ones'_mean_is_given": "125 and 475 to 525 °C", "C left in broken ligands by its first dose": [0.25, 1.7, 10, 19, 20, 20, 20]}, "optB88-vdW": {"outcomes": {"50 °C": "no growth of Ni2Si, with solid Si3N4 favoured", "75 to 100 °C": "self-limited growth, off the film's composition, with solid SiO2 favoured", "125 to 150 °C": "self-limited growth, with solid SiO2 favoured", "175 to 225 °C": "self-limited growth; a dose converts or removes nearly all of the main solid within reach, so the amounts may depend on that assumed depth", "250 to 350 °C": "self-limited growth", "375 to 550 °C": "self-limited growth; a dose converts or removes nearly all of the main solid within reach, so the amounts may depend on that assumed depth", "575 °C": "self-limited growth", "600 to 625 °C": "self-limited growth, off the film's composition", "650 °C": "etching"}, "°C": [100, 150, 200, 250, 300, 350, 400], "Ni in a cycle": [0.2, 2.0, 2.6, 5.5, 6.4, 6.7, 6.9], "Si in a cycle": [0.013, 0.84, 1.3, 2.2, 2.5, 2.5, 3.4], "Ni from the precursor alone, with no sink for its carbon": [0, 0.025, 0, 0, 0, 0, 0], "Ni from the precursor alone, if its residues can form solids, and its carbon graphite, with no barrier": [0, 0.025, 0, 0, 0, 0, 0.017], "earlier_cycles_that_did_grow_where_the_last_doesn't,_if_ten_or_more": {"50 °C": 16}, "where_the_layer_swings_from_cycle_to_cycle_so_that_the_last_ones'_mean_is_given": "375 to 525 °C", "C left in broken ligands by its first dose": [1.8, 4.6, 6.3, 18, 22, 21, 21], "at_50_°C_where_the_cycles_give_no_growth": {"left_on_each_nm2": {"Ni(NO)*": 4.3, "NiCl2*": 3.2, "Ni*": 2.2, "NiCp(NO)*": 0.57}}}, "RPBE": {"outcomes": {"50 to 75 °C": "no growth of Ni2Si, with solid Si3N4 favoured", "100 to 175 °C": "no growth of Ni2Si, with solid SiO2 favoured", "200 to 250 °C": "self-limited growth, off the film's composition, with solid SiO2 favoured", "275 to 650 °C": "self-limited growth, off the film's composition"}, "°C": [100, 150, 200, 250, 300, 350, 400], "Ni in a cycle": [0, 0.0089, 0.2, 2.1, 3.4, 3.0, 2.8], "Si in a cycle": [0, 0, 0, 0, 0, 0, 0], "Ni from the precursor alone, with no sink for its carbon": [0, 0, 0, 0, 0, 0, 0], "Ni from the precursor alone, if its residues can form solids, and its carbon graphite, with no barrier": [0, 0, 0, 0, 0, 0.0056, 0], "C left in broken ligands by its first dose": [1.3, 5.0, 7.8, 10, 11, 11, 11], "at_175_°C_where_the_cycles_give_no_growth": {"left_on_each_nm2": {"Ni(NO)*": 5.3, "Ni*": 3.9, "NO*": 0.084}, "most_limiting_step": "NO* → NO(g), in the dose and purge of NiCp(NO). Its barrier on the bare face is 1.77 eV. Made ten times faster both ways, it raises the growth a few cycles later from 0.031 to 0.18, the most of 5 tried that pile up no residue. Over the last 20 of 200 more cycles the mean growth is 0.17 with that haste, and 0.03 without."}}, "rev-vdW-DF2, if every adsorbate crowds every other": {"50 °C": "no growth of Ni2Si, with solid Si3N4 favoured", "75 °C": "no growth of Ni2Si, with solid SiO2 favoured", "100 to 200 °C": "self-limited growth, off the film's composition, with solid SiO2 favoured", "225 to 525 °C": "self-limited growth, off the film's composition", "550 to 600 °C": "self-limited growth, off the film's composition; the precursor by itself deposits more if its residues can form Ni3C (which is unstable to its elements at 300 °C, and so stands for an impure film)", "625 to 650 °C": "growth, off the film's composition; the deposit rises steeply with a longer dose of NiCp(NO), to several layers; the precursor by itself deposits more if its residues can form Ni3C (which is unstable to its elements at 300 °C, and so stands for an impure film)"}, "rev-vdW-DF2, if a metal atom can join or leave the film with one halogen, as at a kink": {"50 to 75 °C": "no growth of Ni2Si, with solid SiO2 favoured", "100 to 125 °C": "self-limited growth, with solid SiO2 favoured", "150 to 175 °C": "self-limited growth", "200 to 225 °C": "self-limited growth; a dose converts or removes nearly all of the main solid within reach, so the amounts may depend on that assumed depth", "250 to 400 °C": "self-limited growth", "425 to 575 °C": "self-limited growth; a dose converts or removes nearly all of the main solid within reach, so the amounts may depend on that assumed depth", "600 to 650 °C": "self-limited growth"}}, "one_simulated_cycle": {"about": "Cycle 17 of rev-vdW-DF2's simulation at 275 °C, on each nm². Only the largest amounts are given.", "doses": [{"dose": "NiCp(NO)", "gases_given_off_less_taken_up": {"NiCp(NO)(g)": -5.8, "NO(g)": 5.8, "CpH(g)": 3.7, "H2(g)": 0.13}, "left_after_its_purge": {"cyclo[CCCHCHCH]*": 3.4, "Ni*": 3.4, "NiCl*": 0.25, "cyclo[CH(Si)CHCHCHCH]*": 0.16, "Cl*": 0.057}, "change_in_solids": {"Ni3Si(s)": 3.5, "Ni2Si(s)": -1.1, "Ni(s)": 0.61, "Ni31Si12(s)": -0.22}}, {"dose": "Si2Cl6", "gases_given_off_less_taken_up": {"Si2Cl6(g)": -1.2, "HCl(g)": 0.16}, "left_after_its_purge": {"cyclo[CCCHCHCH]*": 3.5, "Cl*": 3.1, "NiCl2*": 1.9, "NiCl*": 0.15, "cyclo[CH(SiCl2)CHCHCHCH]*": 0.084}, "change_in_solids": {"Ni2Si(s)": 4.7, "Ni3Si(s)": -3.6, "Ni(s)": -0.61, "Ni31Si12(s)": 0.11}}, {"dose": "H2", "gases_given_off_less_taken_up": {"HCl(g)": 7.0, "H2(g)": -6.7, "CpH(g)": 2.1, "cyclo[CH2CH2CH2CHCH](g)": 0.051}, "left_after_its_purge": {"cyclo[CCCHCHCH]*": 1.4, "Cl*": 0.29, "Ni*": 0.059}, "change_in_solids": {"Ni2Si(s)": -3.1, "Ni31Si12(s)": 0.26, "Ni3Si(s)": 0.076}}]}, "simulated_window_up_to_400_°C": {"rev-vdW-DF2": "150 to 400 °C", "r²SCAN+rVV10": "175 to 400 °C", "optB88-vdW": "175 to 400 °C", "RPBE": "none", "agreement": "The functionals disagree on whether there is one.", "rev-vdW-DF2, if every adsorbate crowds every other": "none", "rev-vdW-DF2, if a metal atom can join or leave the film with one halogen, as at a kink": "150 to 400 °C", "what the precursor's own deposition leaves of each window if its carbon can also become graphite with no barrier": {"rev-vdW-DF2": "150 to 400 °C", "r²SCAN+rVV10": "175 to 400 °C", "optB88-vdW": "175 to 400 °C"}, "caveat": "Within rev-vdW-DF2's window, a long dose of the precursor by itself favours solid C. It might go on decomposing on that solid, which the model can't show, so a real window may end far lower.", "solids_within_a_cycle": "At 275 °C rev-vdW-DF2 favours solid C after NiCp(NO), by 0.43 eV an atom; and C after Si2Cl6, by 0.52 eV an atom. The model keeps such atoms on top, for another dose to remove, so a real film may be less pure, or that solid.", "self-limited growth, without the window's other conditions": {"rev-vdW-DF2": "100 to 400 °C", "r²SCAN+rVV10": "50 to 400 °C", "optB88-vdW": "75 to 400 °C", "RPBE": "200 to 400 °C"}}}